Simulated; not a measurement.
{"formula": "C8H10K4O13", "space_group": "C2", "property": "relaxed structure and formation energy", "method": {"name": "r²SCAN+rVV10", "program": "dft", "known_error": "On molecular and organic crystals with hydrogen in our tests, none with a Hubbard U, it put 14 formation energies 0.1 eV per atom below their measured enthalpies, and made volumes 5% too small, on average. Its competing phases and elements may have used one too. Put on one zero, their energies agreed within 0.13 meV per atom in nine of ten, but about one magnetic run in fifty ended in another state."}, "notes": ["The hull is built from a list of measured and predicted phases of these elements, in the same method. Most of those were relaxed by a learned potential and then loosely by DFT, which in a few left the potential's cell as it was.", "The formation energy leaves out zero-point energy, which matters with so much hydrogen.", "An organic compound can lie far above the hull and still keep, since its bonds change only over high barriers.", "The groups are judged by their atoms' distances, and leave out bonds to metals.", "A label such as K1 counts that element's sites, in the structure's order.", "The formation energy is relative to bcc K, H₂ molecules, graphite and O₂ molecules.", "Our list of phases has no other structure of this formula, so none was compared.", "The gap in r²SCAN+rVV10 is typically 20 to 30% too narrow, by our tests."], "values": {"formation_energy_eV_per_atom": -1.154, "energy_above_hull_meV_per_atom": 124, "cohesive_energy_eV_per_atom": 4.75, "band_gap_eV": 5.0, "gap_is_direct": false, "least_direct_gap_eV": 5.04, "density_g_per_cm3": 2.07, "volume_Å3_per_atom": 10.77, "magnetic_order": "none", "covalent_groups_of_non_metals_per_formula_unit": {"H2O": 1, "C4H4O6": 2}, "dimensions_of_bonding": 3, "is_polar": true, "nearest_neighbours_Å": {"H–O": 0.98, "H–C": 1.1, "C–O": 1.25, "K–O": 2.69}, "neighbours": {"K1": "7 O (6 at 2.69 to 2.93 and 1 at 3.33 Å) [1 more O at 3.47 Å]", "K2": "6 O at 2.70 to 2.79 Å [1 more O at 3.26 Å]", "H1, H3 and H5": "1 O at 0.98 Å, facing 1 O at 1.75 to 1.89 Å (O–H···O 153 to 170°)", "H2 and H4": "1 C at 1.10 Å", "C1 and C4": "2 O at 1.25 to 1.27 Å (125° apart) and 1 C at 1.53 to 1.54 Å", "C2 and C3": "1 H at 1.10 Å, 1 O at 1.41 to 1.42 Å and 2 C at 1.53 to 1.54 Å", "O1": "2 H at 0.98 Å (103° apart) and 2 K at 2.74 Å (K–O–K 93°)", "O2 and O6": "1 C at 1.25 Å and 3 K at 2.69 to 2.93 Å", "O3 and O7": "1 H at 0.98 Å, 1 C at 1.41 to 1.42 Å and 1 K at 2.77 to 2.79 Å", "O4": "1 C at 1.27 Å and 1 K at 2.70 Å", "O5": "1 C at 1.26 Å and 3 K (1 at 2.70, 1 at 2.76 and 1 at 3.33 Å)"}, "shortest_distances_of_other_pairs_Å": {"K–C": 3.23, "K–K": 3.99}, "lowest_mixture_of_other_formulas": [{"formula": "KHCO3", "space_group": "P-1", "share_of_atoms": 0.343, "formation_energy_eV_per_atom": -1.664, "structure_is_from": "the Materials Project"}, {"formula": "K4(CO3)2·3H2O", "space_group": "C2/c", "share_of_atoms": 0.3, "formation_energy_eV_per_atom": -1.595, "structure_is_from": "the Materials Project"}, {"formula": "H2O", "space_group": "R-3", "share_of_atoms": 0.214, "formation_energy_eV_per_atom": -1.067, "structure_is_from": "the Materials Project"}, {"formula": "C", "share_of_atoms": 0.143}], "energy_above_that_mixture_meV_per_atom": 124}, "measured": ["Measured at 135 K: a = 15.439 Å, b = 5.014 Å, c = 12.551 Å and β = 127.25° (Boese et al., Acta Crystallographica C, 1995; COD 2004137). The relaxed volume is 2.5% smaller. In the measured cell, the relaxed fractional coordinates put every atom but H within 0.05 Å of its measured place, and every H within 0.21 Å. A measured place of H is often rough, above all where it was found with X-rays, which hardly see H and put it too near the atom that it is bonded to.", "Measured: volume 11.05 Å³/atom (135 K, diffraction)."], "structure": {"cell": {"a": 15.364, "b": 4.975, "c": 12.489, "beta": 127.84}, "sites": [["K", "4c", 0.1203, 0, 0.3873], ["K", "4c", 0.16, 0.4742, 0.1581], ["H", "4c", 0.0266, 0.9735, 0.9642], ["H", "4c", 0.0163, 0.4726, 0.599], ["H", "4c", 0.1123, 0.9523, 0.6303], ["H", "4c", 0.1424, 0.2594, 0.8114], ["H", "4c", 0.2048, 0.947, 0.0246], ["C", "4c", 0.0582, 0.5706, 0.8336], ["C", "4c", 0.0948, 0.5778, 0.669], ["C", "4c", 0.1417, 0.4799, 0.8114], ["C", "4c", 0.1687, 0.5019, 0.6299], ["O", "2a", 0, 0.0955, 0], ["O", "4c", 0.0379, 0.4811, 0.2478], ["O", "4c", 0.0762, 0.8583, 0.6625], ["O", "4c", 0.0896, 0.7352, 0.9283], ["O", "4c", 0.1816, 0.2556, 0.6205], ["O", "4c", 0.2108, 0.6902, 0.6089], ["O", "4c", 0.2485, 0.5857, 0.9072]], "relaxed_in": "r²SCAN+rVV10", "before_relaxation": {"source": "a measured one from the Crystallography Open Database", "space_group": "C2", "cell": {"a": 15.439, "b": 5.014, "c": 12.551, "beta": 127.25}, "sites": [["K", "4c", 0.1201, 0, 0.3902], ["K", "4c", 0.1584, 0.4659, 0.1584], ["H", "4c", 0.025, 0.9979, 0.9747], ["H", "4c", 0.032, 0.4709, 0.6081], ["H", "4c", 0.1115, 0.9149, 0.639], ["H", "4c", 0.137, 0.2669, 0.81], ["H", "4c", 0.216, 0.9569, 0.042], ["C", "4c", 0.0589, 0.5673, 0.8345], ["C", "4c", 0.0957, 0.5724, 0.6696], ["C", "4c", 0.1408, 0.476, 0.8099], ["C", "4c", 0.1705, 0.4967, 0.6315], ["O", "2a", 0, 0.089, 0], ["O", "4c", 0.0365, 0.4841, 0.2471], ["O", "4c", 0.0771, 0.8517, 0.6627], ["O", "4c", 0.0912, 0.7228, 0.9311], ["O", "4c", 0.1836, 0.2527, 0.6237], ["O", "4c", 0.212, 0.6824, 0.6101], ["O", "4c", 0.247, 0.5796, 0.9043]]}}, "notes_on_the_results": {"notes": ["DFT reaches this structure both by itself and after a learned potential has taken the relaxation's first steps. No distortion of lower symmetry was looked for, except any that an order of spins or orbitals brings, so the crystal may be unstable against one.", "The relaxed crystal is itself among the listed phases, and the Materials Project or the COD lists a sample in its space group.", "No moments survive from a start with parallel spins.", "The band gap is indirect, from the zone-boundary point k = (1, 0, −0.5) to the zone-boundary point k = (0, 0, 0.5). The least direct gap lies at the zone-boundary point k = (1, 0, −0.5). Here k is in the reciprocal axes of the conventional cell."]}, "run_times": {"relaxation_and_ground_state": ["The learned potential PET-MAD, first guess at the structure, which DFT may not use (35 atoms): 16 s on 4 vCPUs (Intel Xeon).", "r²SCAN+rVV10 single point, 3 runs (35 atoms): from 15 s (108 k-points) to 17 s (30 k-points, spin-polarised) on 16 vCPUs (AMD EPYC), summing to 48 s.", "r²SCAN+rVV10 relaxation, 2 runs (35 atoms): 19 s (24 k-points, 10 steps) and 25 s (30 k-points, 9 steps) on 16 vCPUs (AMD EPYC).", "r²SCAN+rVV10 single point with band energies, 2 runs (35 atoms, 30 k-points): 16 s (bands at 36 k-points) and 24 s (bands at 82 k-points) on 16 vCPUs (AMD EPYC).", "Together these used 36 vCPU-minutes."]}}